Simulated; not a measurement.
{"what": "Modifying a surface, as before an etch: added HF, on bare Si₀.₅Ge₀.₅(100), with buckled dimers (p(2×2))", "coverage": "2 HF molecules in the cell, which is 1.6 per nm², or 1/4 for each (1×1) cell of the unreconstructed face", "series": "The coverage changes, through 1, 2, 4, 6 and 8 in the cell.", "method": "Plane-wave PAW DFT in our DFT code, with a smooth cutoff centred on 570 eV, a Γ-centred 3×3 mesh, a dipole correction, and Gaussian smearing of 0.02 eV, extrapolated to zero. Slabs and gases were relaxed in r²SCAN+rVV10. RPBE, rev-vdW-DF2 and HSE06 are single points on the r²SCAN+rVV10 structures and lattice, and of those only rev-vdW-DF2 has dispersion. The cell keeps the untreated lattice, so a modified layer can be strained. Energies have no zero-point, thermal or spin–orbit terms, and none is a barrier. Each slab's energy had a search for lower electronic states, spin-polarised ones included (a lighter one in HSE06). Each gas is the lowest of a few shapes, in each functional's own lowest spin, which needn't be the measured ground state.", "starting_surface": "Ge₂₈H₁₆Si₂₈, over 122.5 Å². The slab was cut from the bulk crystal, with 7 atomic layers and an H-capped back. The lowest 2 layers and their H are held. The alloy is one random arrangement, with each layer half Ge and every dimer Si–Ge, whereas Ge gathers at a real face.", "search": "Basin hopping with short anneals, on the learned potentials PET-MAD-XS and PET-MAD-S (1.6), which have no spin, tried 4,216 structures, with the added atoms on the surface, in its bonds and beneath it. The lowest structures with other added elements were also tried here, first on a learned potential. The surface's own atoms could move, but none was added or lost. A structure didn't count if a molecule had come off (but for a hydride that hydrogen bonds hold), if two like added atoms had bonded, if one lay among the held atoms, or if it stood over 6 Å above the starting top. Nor did a plain overlayer beneath which Si and Ge had changed places, though in r²SCAN+rVV10 two such exchanges together lowered the bare face's mean reaction energies with H, F, Cl and Br by 1 to 14% (0.06 to 0.77 eV a cell). DFT calculated 16 of them and relaxed 12, with PET-MAD-S choosing the optimiser's steps. The lowest in this cell needn't be the real surface's form, nor one that it can reach.", "known_errors": "This kind's check against measurements passed for structures, and missed for energies and levels. In r²SCAN+rVV10, 25 bond lengths of adatoms on metals, Si and Ge were off by a mean 1.3% (0.03 Å), and the commonest site was right in all 30 layers, though for I on Ni(100) the lowest structure was a rebuilt one, and not the measured overlayer. It overbound H, O, Cl and I on metals by a mean 12% of the bond to the free atom (0.41 eV in 14 cases, against a mark of 8%), and by 28% in the four with a halogen. On those 14, rev-vdW-DF2 erred by 12% and RPBE by 5%. They take the lowest calculated coverage, which can be below the measured one. In r²SCAN+rVV10, eight changes of a work function, ionisation energy or electron affinity were off by a mean 38% (0.51 eV, against a mark of 25%), and 11 of 12 measured signs were right. The largest error was 87% (2.6 eV), for O on diamond, where the search found a rebuilt layer that the real surface needn't have. No binding energy was checked on a semiconductor. Against nine measured enthalpies of reactions among main-group gases, the bare electronic energies were off by a mean 2% (0.16 eV) in r²SCAN+rVV10, 8% in RPBE, 5% in rev-vdW-DF2 and 2% in HSE06. Against four of tungsten's fluorides, which also lack spin–orbit coupling, r²SCAN+rVV10 overbound by a mean 7% (0.9 eV). Removal energies haven't been checked against measurements, and aren't etch rates. They can jump by several eV between coverages, with how well the hole heals. Of about 1,600 whose remaining atoms another calculation also reached, a fifth were over 10% lower with the rest in its lowest known form. RPBE's removal energies can be far below the others'. In one test each on Si, TiN and HfO₂, relaxing the slabs in RPBE at its own volume raised them by 1, 5 and 19% (up to 0.65 eV), which closed under a fifth of that difference. A second search, twice as hard and from another seed, ended over 0.05 eV a cell above or below the first in 3 of 78 plain overlayers, and in 33 of 76 rebuilt layers. Those 33 differed by a median 3% of the mean reaction energy (0.04 eV), and four by over 10%. On the same structures and one k-point, VASP differed from our DFT code by a mean 0.7% in both 173 reaction energies (0.01 eV) and 100 removal energies (0.03 eV).", "lowest_structure_in_r²SCAN+rVV10": "The added atoms lie on the surface, and break none of its back bonds. Still whole: 0 of the 2 HF.", "reaction_energies_eV (negative is downhill)": [{"reaction": "HF(g) → HF(surface, split or whole)", "mean_from_the_starting_surface": {"r²SCAN+rVV10": -2.69, "RPBE": -2.08, "rev-vdW-DF2": -2.36, "HSE06": -2.48}, "methods_on_its_sign": "they agree", "mean_from_1_to_2_in_the_cell": {"r²SCAN+rVV10": -2.75, "RPBE": -2.18, "rev-vdW-DF2": -2.48, "HSE06": -2.53}}], "taking_off_an_atom": {"about": "The energy to take one atom of the surface into the gas, alone or with ligands from within 5 Å. PET-MAD-S ranked up to 12 unlike atoms that have enough within that reach, mostly with only their own and the nearest others, and DFT relaxed what the easiest of those left behind. That had no further search, so each value is an upper bound on its reaction's energy in this cell. A lone atom was taken from a modified site. Bonds and moves are net changes, since a like atom can drop into the hole. Only these products were tried.", "from_this_surface": [{"leaves_as": "SiF(g)", "its_unpaired_electrons_in_r²SCAN+rVV10": 1, "energy_eV": {"r²SCAN+rVV10": 4.87, "RPBE": 3.79, "rev-vdW-DF2": 4.2, "HSE06": 4.66}, "methods_on_the_sign": "they agree", "bonds_cut": {"Ge–Si": 3}, "its_ligands": "It had 1 of its 1 ligand already.", "atoms_tried": 8, "largest_move_of_the_rest_Å": 0.59, "doubts": ["Some of these results are doubtful; see the notes after them."], "notes_on_the_results": {"doubts": ["It has little or no gap in r²SCAN+rVV10, and the mesh was chosen for a slab with one."]}}], "from_the_starting_surface": [{"leaves_as": "Si(g)", "its_unpaired_electrons_in_r²SCAN+rVV10": 2, "energy_eV": {"r²SCAN+rVV10": 5.72, "RPBE": 4.77, "rev-vdW-DF2": 5.21, "HSE06": 5.53}, "methods_on_the_sign": "they agree", "bonds_cut": {"Ge–Si": 3}, "atoms_tried": 8, "largest_move_of_the_rest_Å": 0.72}, {"leaves_as": "Ge(g)", "its_unpaired_electrons_in_r²SCAN+rVV10": 2, "energy_eV": {"r²SCAN+rVV10": 5.24, "RPBE": 4.19, "rev-vdW-DF2": 4.74, "HSE06": 4.98}, "methods_on_the_sign": "they agree", "bonds_cut": {"Ge–Ge": 3, "Ge–Si": 1}, "net_bonds_gained_by_the_rest": {"Ge–Si": 1}, "atoms_tried": 8, "largest_move_of_the_rest_Å": 2.6}]}, "the_modified_layer": {"about": "All in r²SCAN+rVV10, as means over each group. For the surface's own atoms, two numbers are the values before and after the modification. Bonds are judged by distance. A back bond joins two of the starting surface's atoms, other than H and terminal groups, and counts as broken once it's 25% longer or another atom has gone into it. ICOHP (more negative for a stronger covalent bond, and not a bond energy) and the bond order ICOBI come from our DFT code's own, still provisional projection, and compare only between bonds of the same elements. Bader's charges are left out where their basins are in doubt. Löwdin's depend on the projection, and show only trends.", "added_atoms": [{"atoms": "2 F, bonded to 1 Si", "height_over_those_Å": 1.42, "Bader_charge_e": -0.89, "Löwdin_charge_e": -0.47, "F–Si": {"length_Å": 1.613, "ICOHP_eV": -7.93, "ICOBI": 0.65}}, {"atoms": "2 H, bonded to 1 Si", "height_over_those_Å": 1.47, "Bader_charge_e": -0.66, "Löwdin_charge_e": -0.03, "H–Si": {"length_Å": 1.493, "ICOHP_eV": -6.04, "ICOBI": 0.93}}], "lowest_and_highest_added_atom_over_the_starting_top_Å": [0.93, 1.05], "mean_distance_to_the_nearest_like_added_atom_Å": {"H": 7.79, "F": 7.75}, "the_surface's_atoms": [{"atoms": "2 Si, bonded to 1 F of the added atoms", "rise_Å": 0.51, "Bader_charge_e": [0.11, 1.1], "change_of_Löwdin_charge_e": 0.46, "back_bonds_an_atom": {"before": 3.0, "kept": 3.0}, "kept_back_bonds": {"to": "Ge, Si", "length_Å": [2.385, 2.436], "ICOHP_eV": [-5.57, -5.14], "ICOBI": [0.984, 0.852]}}, {"atoms": "2 Si, bonded to 1 H of the added atoms", "rise_Å": 0.39, "Bader_charge_e": [-0.06, 0.73], "change_of_Löwdin_charge_e": -0.06, "back_bonds_an_atom": {"before": 3.0, "kept": 3.0}, "kept_back_bonds": {"to": "Ge, Si", "length_Å": [2.379, 2.404], "ICOHP_eV": [-5.56, -5.2], "ICOBI": [0.984, 0.898]}}], "broken_back_bonds_in_the_cell": 0}, "levels_eV": {"about": "The edges are the highest filled and lowest empty levels on the mesh, from the vacuum over the top face. The whole slab's are often states of its untreated back, so the upper half's take only levels with a third or more of their weight above about the starting slab's middle, and can jump by 1 eV or more as a level crosses that share. They are a thin slab's, which may be surface states, and aren't the bulk's ionisation energy or electron affinity.", "edges": {"r²SCAN+rVV10": {"before": {"whole_slab": [-5.28, -4.82], "upper_half": [-5.28, -4.82]}, "after": {"whole_slab": [-5.54, -5.0], "upper_half": [-5.54, -5.0]}}, "HSE06": {"before": {"whole_slab": [-5.42, -4.61], "upper_half": [-5.42, -4.61]}, "after": {"whole_slab": [-5.7, -4.8], "upper_half": [-5.7, -4.8]}}}, "rise_of_the_vacuum_level_over_the_held_atoms'_potential": {"r²SCAN+rVV10": 0.34, "RPBE": 0.36, "rev-vdW-DF2": 0.38, "HSE06": 0.37}}, "other_structures": {"others_that_r²SCAN+rVV10_relaxed_to_within_0.01_to_0.2_eV_a_cell": 6, "some_with_other_sites_or_bonds (which needn't be the next lowest)": [{"r²SCAN+rVV10_energy_above_this_one_eV_a_cell": 0.04, "added_atoms": "2 F bonded to 1 Si; 2 H bonded to 1 Ge. Broken bonds of the surface's own: 0."}, {"r²SCAN+rVV10_energy_above_this_one_eV_a_cell": 0.96, "added_atoms": "2 F bonded to 1 Si; 2 H bonded to 1 Si. Broken bonds of the surface's own: 1."}]}, "structure": {"about": "Relaxed in r²SCAN+rVV10, in Cartesian Å, and without its 48 deepest atoms.", "cell": [[11.067, 0.0, 0.0], [0.0, 11.067, 0.0], [0.0, 0.0, 29.0]], "added": ["F 10.80 5.64 12.59", "F 5.28 0.01 12.56", "H 5.82 5.39 12.50", "H 0.26 10.90 12.47"], "others": ["Ge 3.03 2.32 11.58", "Ge 8.58 7.95 11.53", "Si 10.29 6.20 11.16", "Si 4.76 0.58 11.15", "Si 5.94 5.17 11.03", "Si 0.39 10.68 11.00", "Ge 7.60 3.39 10.70", "Ge 2.09 8.94 10.67", "Ge 4.09 3.99 10.03", "Si 9.65 9.53 9.99", "Ge 6.73 1.29 9.94", "Ge 1.20 6.85 9.93", "Si 7.03 6.94 9.90", "Si 1.50 1.38 9.88", "Ge 9.67 4.27 9.83", "Si 4.11 9.80 9.80", "Si 5.55 8.30 8.63", "Ge 8.34 11.02 8.63", "Ge 2.73 5.45 8.60", "Si 0.05 2.75 8.57", "Ge 5.51 2.85 8.40", "Ge 11.03 8.41 8.39", "Si 8.23 5.60 8.38", "Si 2.72 0.05 8.37"]}, "beyond_DFT": {"method": "The RPA is exact exchange and the random-phase approximation's correlation on PBEsol's orbitals, in our DFT code, as single points without spin on the r²SCAN+rVV10 structures, and rSE adds renormalised single excitations. The slabs have one shifted k-point, or 2×2 where that needed a large correction, and 10 Å or more of vacuum, and the response a cutoff of 200 eV, with our DFT code's own corrections for the mesh and that cutoff. A 2×2 mesh moved three such energies by at most 2%, and six with large corrections by 1 to 22% (about 0.02 eV at most). 400 eV moved three on Si(100) by about 1%. These values haven't been checked against measurements.", "k_mesh": "1×1", "reaction": "HF(g) → HF(surface, split or whole)", "mean_from_the_starting_surface_eV": {"RPA": -2.5, "RPA+rSE": -2.77}}, "run_times": ["r²SCAN+rVV10 relaxation of the starting surface in our DFT code, with other functionals' single points (72 atoms): 2,432 s on 16 vCPUs (Intel Xeon).", "r²SCAN+rVV10 relaxations of a gas in our DFT code, with other functionals' single points, 4 runs (1 to 2 atoms): 365 to 1,851 s each on 8 vCPUs (AMD EPYC).", "relaxations with the treatment undone, on the learned potential PET-MAD-S (1.6): 25 s on 16 vCPUs (Intel Xeon 6975P-C).", "r²SCAN+rVV10 relaxations of the surfaces that products leave behind, in our DFT code, with other functionals' single points, 2 runs (71 to 74 atoms): 4,965 to 6,464 s each on 16 vCPUs (AMD EPYC, Intel Xeon).", "HSE06 single points in our DFT code, from r²SCAN+rVV10's states, 2 runs (71 to 76 atoms): 3,976 to 4,249 s each on 32 vCPUs (AMD EPYC 9755, Intel Xeon).", "basin hopping on the learned potentials PET-MAD-XS and PET-MAD-S (1.6), 2 runs (76 atoms): 840 to 872 s each on 16 vCPUs (AMD EPYC).", "r²SCAN+rVV10 relaxations of a coverage's candidates in our DFT code, with other functionals' single points (76 atoms): 6,824 s on 16 vCPUs (Intel Xeon 6975P-C).", "relaxations with a learned potential, and not DFT (76 atoms): 1 s on one shared H100.", "a look for atoms to remove, on the learned potential PET-MAD-S (1.6): 25 s on 16 vCPUs (AMD EPYC).", "the RPA on PBEsol's orbitals, in our DFT code, 2 runs (72 to 76 atoms): 51 to 55 s each on one H100.", "the RPA on PBEsol's orbitals, in our DFT code (2 atoms): 10 s on one H200."]}